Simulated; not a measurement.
{"fragment": "CH2OH", "formula": "CH3O", "covered_by": "acac*, 4 in the cell, or 2.5 a nm²", "abbreviations": {"acac": "acetylacetonate, C5H7O2"}, "face": "Ru(0001)", "about": "Part of a network of reactions for the thermal atomic layer deposition of Ru on itself. The slab was cut from the crystal at rev-vdW-DF2's lattice (a = 2.711, c = 4.276 Å), and is 6.4 Å thick, with its lowest 50% of atoms held. In rev-vdW-DF2's tests of this slab with Cl, CO and an adatom, a finer k-mesh than the energies' moved an energy of adsorption by up to 0.01 eV (0.5%), a wider cell (where the site was the same) by 0.01 eV (0.6%), and more held layers by 0.07 eV (3.3%), where the percentages are of those energies' mean size.", "method": "Plane-wave PAW DFT in our DFT code. rev-vdW-DF2 made the structures and vibrations, from starts that learned potentials proposed, and r²SCAN+rVV10, optB88-vdW and RPBE are single points on those structures. optB88-vdW is close kin to rev-vdW-DF2, so their agreement shows little. RPBE has no dispersion, so it binds large fragments too weakly, to the slab and to each other. A star marks what is adsorbed. Energies are electronic, with no zero-point energy unless they say so. PET-MAD ran with D3 dispersion. The slab is Ru100, with its lowest 50 atoms held, in a cell of 1.59 nm² by 25 Å, with a dipole correction. Its k-mesh is 2×2 shifted for structures and 3×3 shifted for energies, which are extrapolated from a Gaussian smearing of 0.2 eV. Each energy had a search for lower electronic states. rev-vdW-DF2's also tested for a magnet, and the other methods have spin only where it found one. In a bond or a structure the slab's atoms are marked (s) and the layer's (l), and z is from the slab's highest atom under the layer alone. Atoms count as bonded within 1.22 times the sum of their covalent radii plus 0.1 Å, and hollows of different stacking aren't told apart. Wavenumbers are with the slab held still, so by the reduced mass the stretch of a bond to one of its atoms is too low, by up to about half where that atom is much the lighter. The layer is held still too, so the stretch of a heavy atom's bond to one of its light atoms can be several times too low. The layer's copies are spectators, and whatever the equation names is added to them. Every structure has that same count, which stay whole on the slab but are arranged anew, and its energy is taken against the layer alone, as its own search arranged it, which needn't be the lowest way. What is added can squeeze the spectators into the rest of a small cell, which can cost more than on a wide face at this coverage. Only a metal atom that is added, bare or in a complex, may bond to spectators, and not if one of its ligands is their like. Any other bond to one counts as another species, and so as another step. Whether such a layer would form, or last at a process's temperature, isn't tested here.", "the_layer_alone_in_rev-vdW-DF2": {"copies_by_their_bonds": {"C to 1 Ru (×2); O to 1 Ru (×2)": 2, "C to 1 Ru (×3); O to 1 Ru; O to 2 Ru": 1, "C to 1 Ru; H to 1 Ru (×2); O to 1 Ru (×2)": 1}}, "known_errors": ["Against 9 binding energies of H, O and small molecules on Ru, Rh and Ir, derived from measurements, the mean absolute error was 0.33 eV (29% of the mean size) in rev-vdW-DF2, 0.49 (43%) in r²SCAN+rVV10, 0.33 (29%) in optB88-vdW and 0.29 (25%) in RPBE. In rev-vdW-DF2, all of them were too strong. RPBE's error is mostly that of NH₃ and two alkanes, which it binds too weakly or not at all. In rev-vdW-DF2, 7 differences between them of over 0.2 eV (0.61 on average) were 25% off, and 100% had the right sign. So rev-vdW-DF2 missed our pass mark (0.2 eV and 25%, with differences under 50% off and 85% right in sign). Trends between faces are barely tested. No measured case had a halogen, a precursor or a large ligand, or was on Mo or a compound.", "That check is of clean faces. Among spectators only two values were checked, water's binding among O on Ru and CO's barrier to burning among O on Rh (with 0.44 of a layer, against the measured 0.5), and the mean absolute error was 0.18 eV (20% of the mean size) in rev-vdW-DF2, 0.33 (37%) in r²SCAN+rVV10, 0.18 (21%) in optB88-vdW and 0.27 (30%) in RPBE. These are too few for a pass.", "A lower arrangement may exist. A fragment that is no step's reactant has seldom had such a start.", "Of 161 random states and tops on covered faces, a search twice as long from another seed found one lower by over 0.1 eV for 29 (18%), by 1.12 eV at most, and only a higher one for 25. It found one for 1 of the 2 that had none.", "In 14 random cases with no spin in the narrower cells, VASP's r²SCAN+rVV10 gave the saddles' heights over their two ends within 0.008 eV of this program's on average (1.0% of their mean size), and 0.04 eV at worst."], "search": "The learned potential PET-MAD relaxed 73 starts, and then 48 changes to the lowest. Some were set aside, as it bonded to a spectator (11 starts); a spectator broke up (5 starts). Another learned potential relaxed the lowest again. DFT relaxed 4 of the proposed structures.", "reaction": "CH4(g) + H2O(g) → CH2OH* + 1.5 H2(g)", "its_energy_eV": {"covered": {"rev-vdW-DF2": 0.88, "r²SCAN+rVV10": 0.95, "optB88-vdW": 0.84, "RPBE": 1.7, "range": "0.86 eV, 79% of their mean size (0.11 eV without RPBE)", "signs": "agree"}, "clean": {"rev-vdW-DF2": 0.78, "r²SCAN+rVV10": 0.74, "optB88-vdW": 0.83, "RPBE": 1.71}}, "rise_from_the_clean_face_eV": {"rev-vdW-DF2": 0.1, "r²SCAN+rVV10": 0.21, "optB88-vdW": 0.01, "RPBE": -0.01, "range": "0.22 eV, of values near zero (0.20 eV without RPBE)", "signs": "too near zero to tell"}, "in_rev-vdW-DF2": {"bonded": "C to 2 Ru; O to 1 Ru", "bonded_on_the_clean_face": "C to 2 Ru; H to 1 Ru; O to 1 Ru", "bonds_to_the_slab_Å": {"C1–Ru(s)": [2.15, 2.41], "O4–Ru(s)": [2.22]}, "own_bonds_Å": {"C1–H2": 1.1, "C1–H3": 1.14, "C1–O4": 1.45, "O4–H5": 1.04}, "bader_charge_e": -0.24, "bader_charges_e": {"C1": 0.17, "H2": 0.06, "H3": -0.01, "O4": -1.07, "H5": 0.61}, "work_function_eV": {"the_layer_alone": 3.63, "with_it": 3.49}, "wavenumbers_cm-1": "203 219 308 340 448 478 889 1064 1093 1168 1359 1485 2424 2514 2934", "to_the_nearest_spectators_Å": ["H5–O(l) 1.49", "H3–H(l) 2.15", "C1–O(l) 3.06"], "structure_Å": "C1 0.00 0.00 1.69; H2 -0.76 0.24 2.45; H3 0.19 -1.12 1.86; O4 1.25 0.66 2.00; H5 1.02 1.66 2.13; Ru(s) 0.41 -1.52 -0.12; Ru(s) -0.88 0.76 -0.12; Ru(s) 1.79 0.79 -0.15; O(l) 0.76 3.12 1.97; H(l) 1.69 -2.00 3.12; O(l) -2.73 -1.37 1.93"}, "notes": ["Some of the clean face's values are from a cell of another width."], "run_times": ["a search for a fragment's layers with the learned potential PET-MAD (226 atoms): 8,138 s on 16 vCPUs (AMD EPYC).", "anneals by molecular dynamics, and relaxations with a learned potential, and not DFT (156 atoms): 108 s on one shared H100.", "relaxations with a learned potential, and not DFT, 2 runs (156 to 161 atoms): 3 s each on one shared H100.", "rev-vdW-DF2 relaxation of a slab in our DFT code, 8 runs (156 to 161 atoms): 301 to 1,408 s each on 16 vCPUs (AMD EPYC, Intel Xeon).", "a run of our DFT code that needed more memory (156 atoms): 382 s on 16 vCPUs (AMD EPYC).", "rev-vdW-DF2 single point on a slab in our DFT code, with a search for lower electronic states (156 atoms): 546 s on 32 vCPUs (AMD EPYC).", "a search for a fragment's poses with the learned potential PET-MAD (105 atoms): 283 s on 16 vCPUs (Intel Xeon).", "a search for a fragment's poses among spectators with the learned potential PET-MAD (161 atoms): 1,231 s on 16 vCPUs (AMD EPYC).", "rev-vdW-DF2 single point on a slab in our DFT code, with a search for lower electronic states, 3 runs (156 to 161 atoms): 96 to 1,802 s each on 16 vCPUs (AMD EPYC).", "r²SCAN+rVV10 single point on a slab in our DFT code, with a search for lower electronic states, 2 runs (156 to 161 atoms): 372 to 575 s each on 16 vCPUs (AMD EPYC).", "optB88-vdW single point on a slab in our DFT code, with a search for lower electronic states, 2 runs (156 to 161 atoms): 174 to 179 s each on 16 vCPUs (AMD EPYC).", "RPBE single point on a slab in our DFT code, with a search for lower electronic states, 2 runs (156 to 161 atoms): 143 to 157 s each on 16 vCPUs (AMD EPYC).", "rev-vdW-DF2 force constants of an adsorbate by finite differences in our DFT code (161 atoms): 1,259 s on 16 vCPUs (AMD EPYC)."]}